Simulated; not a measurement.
{"what": "Modifying a surface, as before an etch: N replaced by 3 F, on GaN(10-10), with one F on each top Ga and one H on each top N", "coverage": "3 exchanges in the cell, which is 3.0 per nm², or 1/2 for each (1×1) cell of the unreconstructed face", "series": "The coverage changes, through 1, 2, 3, 4 and 6 in the cell.", "method": "Plane-wave PAW DFT in our DFT code, with a smooth cutoff centred on 570 eV, a Γ-centred 2×2 mesh, a dipole correction, and Gaussian smearing of 0.02 eV, extrapolated to zero. Slabs and gases were relaxed in r²SCAN+rVV10. RPBE, rev-vdW-DF2 and HSE06 are single points on the r²SCAN+rVV10 structures and lattice, and of those only rev-vdW-DF2 has dispersion. The cell keeps the untreated lattice, so a modified layer can be strained. Energies have no zero-point, thermal or spin–orbit terms, and none is a barrier. Each slab's energy had a search for lower electronic states, spin-polarised ones included (a lighter one in HSE06). Each gas is the lowest of a few shapes, in each functional's own lowest spin, which needn't be the measured ground state.", "starting_surface": "Ga₄₈F₁₂H₁₂N₄₈, over 98.6 Å². The slab was cut from the bulk crystal, with 4 bilayers and the same ending on its back. That and the lowest 2 bilayers are held. The best arrangements from annealing with the learned potential PET-MAD-S were at most 0.01 eV lower in DFT.", "search": "Basin hopping with short anneals, on the learned potentials PET-MAD-XS and PET-MAD-S (1.6), which have no spin, tried 10,304 structures, with the added atoms on the surface, in its bonds and beneath it. From the lowest, 200 more were tried on another learned potential. The lowest structures on like materials and at a neighbouring coverage (after a further search) were also tried here, first on a learned potential. The structure shown was missed by this coverage's own search, and made from the lowest on a material with other elements of the same groups. The surface's own atoms could move, but none was added or lost beyond the exchange, which fixes only the net composition. A structure didn't count if a molecule had come off, if two like added atoms had bonded, if one lay among the held atoms, or if it stood over 6 Å above the starting top. DFT calculated 21 of them and relaxed 13, with PET-MAD-S choosing the optimiser's steps. The lowest in this cell needn't be the real surface's form, nor one that it can reach.", "known_errors": "This surface's values haven't been checked against measurements. On elemental metals, r²SCAN+rVV10 overbound 14 measured adatoms by a mean 12% of their bonds (0.41 eV), and RPBE erred by 5%. Against nine measured enthalpies of reactions among main-group gases, the bare electronic energies were off by a mean 2% (0.16 eV) in r²SCAN+rVV10, 8% in RPBE, 5% in rev-vdW-DF2 and 2% in HSE06. Against four of tungsten's fluorides, which also lack spin–orbit coupling, r²SCAN+rVV10 overbound by a mean 7% (0.9 eV). Removal energies haven't been checked against measurements, and aren't etch rates. They can jump by several eV between coverages, with how well the hole heals. Of about 1,600 whose remaining atoms another calculation also reached, a fifth were over 10% lower with the rest in its lowest known form. RPBE's removal energies can be far below the others'. In one test each on Si, TiN and HfO₂, relaxing the slabs in RPBE at its own volume raised them by 1, 5 and 19% (up to 0.65 eV), which closed under a fifth of that difference. A second search, twice as hard and from another seed, ended over 0.05 eV a cell above or below the first in 3 of 78 plain overlayers, and in 33 of 76 rebuilt layers. Those 33 differed by a median 3% of the mean reaction energy (0.04 eV), and four by over 10%. On the same structures and one k-point, VASP differed from our DFT code by a mean 0.7% in both 173 reaction energies (0.01 eV) and 100 removal energies (0.03 eV). Lower structures can still have been missed. A rebuilt layer's shift of levels depends on the structure that its search ended in, which all the methods share. In 76 such layers a second search moved it by a mean 22% (0.24 eV) in r²SCAN+rVV10, and by up to 2 eV, with a change of sign. It moved 78 plain overlayers' shifts by a mean 4%, and seven of those by 0.05 to 0.5 eV.", "lowest_structure_in_r²SCAN+rVV10": "Back bonds broken in the cell, besides those of the atoms that were exchanged: 2. Added atoms that lie beneath a neighbour: 3. Atoms other than H, N, O, S and halogens that lie over 1.2 Å from the starting places that they best match: 2 Ga (up to 3.9 Å; 2 lifted by over 1.5 Å, and at most 2.5).", "reaction_energies_eV (negative is downhill)": [{"reaction": "N(surface) + 3 HF(g) → 3 F(surface) + NH₃(g)", "mean_from_the_starting_surface": {"r²SCAN+rVV10": -1.78, "RPBE": -0.93, "rev-vdW-DF2": -1.32, "HSE06": -1.24}, "methods_on_its_sign": "they agree", "mean_from_2_to_3_in_the_cell": {"r²SCAN+rVV10": -2.15, "RPBE": -1.55, "rev-vdW-DF2": -1.78, "HSE06": -1.75}}, {"reaction": "N(surface) + 3/2 F₂(g) → 3 F(surface) + 1/2 N₂(g)", "mean_from_the_starting_surface": {"r²SCAN+rVV10": -9.22, "RPBE": -8.22, "rev-vdW-DF2": -8.61, "HSE06": -8.86}, "methods_on_its_sign": "they agree"}], "taking_off_an_atom": {"about": "The energy to take one atom of the surface into the gas, alone or with ligands from within 5 Å. PET-MAD-S ranked up to 12 unlike atoms that have enough within that reach, mostly with only their own and the nearest others, and DFT relaxed what the easiest of those left behind. That had no further search, so each value is an upper bound on its reaction's energy in this cell. A lone atom was taken from a modified site. Bonds and moves are net changes, since a like atom can drop into the hole. Only these products were tried.", "from_this_surface": [{"leaves_as": "GaF₃(g)", "its_unpaired_electrons_in_r²SCAN+rVV10": 0, "energy_eV": {"r²SCAN+rVV10": 2.21, "RPBE": 0.68, "rev-vdW-DF2": 1.67, "HSE06": 1.53}, "methods_on_the_sign": "they agree", "bonds_cut": {"Ga–F": 1}, "its_ligands": "It had 3 of its 3 ligands already.", "atoms_tried": 5, "largest_move_of_the_rest_Å": 2.15}]}, "the_modified_layer": {"about": "All in r²SCAN+rVV10, as means over each group. For the surface's own atoms, two numbers are the values before and after the modification. Bonds are judged by distance. A back bond joins two of the starting surface's atoms, other than H and terminal groups, and counts as broken once it's 25% longer or another atom has gone into it. ICOHP (more negative for a stronger covalent bond, and not a bond energy) and the bond order ICOBI come from our DFT code's own, still provisional projection, and compare only between bonds of the same elements. Bader's charges are left out where their basins are in doubt. Löwdin's depend on the projection, and show only trends. The starting surface already has atoms like the added ones, so which count as added, here and in the structure, goes only by matching their places, and differs from the net change. That also counts any contact that has only slipped across our limit for a bond, with hardly a move.", "added_atoms": [{"atoms": "4 F, bonded to 2 Ga", "height_over_those_Å": 0.67, "Bader_charge_e": -0.77, "Löwdin_charge_e": -0.43, "F–Ga": {"length_Å": 1.914, "range_Å": [1.86, 1.97], "ICOHP_eV": -4.54, "ICOBI": 0.39}}, {"atoms": "2 F, bonded to 1 Ga, with at least one of those over 0.6 Å above it", "height_over_those_Å": -1.01, "Bader_charge_e": -0.77, "Löwdin_charge_e": -0.51, "F–Ga": {"length_Å": 1.788, "ICOHP_eV": -6.18, "ICOBI": 0.56}}, {"atoms": "2 F, bonded to 1 Ga", "height_over_those_Å": 1.12, "Bader_charge_e": -0.71, "Löwdin_charge_e": -0.49, "F–Ga": {"length_Å": 1.734, "ICOHP_eV": -7.32, "ICOBI": 0.71}}, {"atoms": "1 F, bonded to 2 Ga, with at least one of those over 0.6 Å above it", "height_over_those_Å": 0.26, "Bader_charge_e": -0.76, "Löwdin_charge_e": -0.44, "F–Ga": {"length_Å": 1.915, "range_Å": [1.88, 1.95], "ICOHP_eV": -4.52, "ICOBI": 0.38}}], "net_change_in_the_count_of_F_atoms, by_their_bonds_to_atoms_other_than_H": {"F with 1": 2, "F with 2": 7}, "lowest_and_highest_added_atom_over_the_starting_top_Å": [-2.76, 2.58], "mean_distance_to_the_nearest_like_added_atom_Å": {"F": 2.67}, "the_surface's_atoms": [{"atoms": "6 Ga, bonded to 1 F of the added atoms", "rise_Å": 0.04, "Bader_charge_e": [1.72, 1.81], "change_of_Löwdin_charge_e": 0.08, "back_bonds_an_atom": {"before": 3.7, "kept": 3.0, "lost_in_the_exchange": 0.7}, "kept_back_bonds": {"to": "N", "length_Å": [1.941, 1.94], "ICOHP_eV": [-5.64, -5.7], "ICOBI": [0.659, 0.661]}}, {"atoms": "1 lifted Ga, bonded to 2 F of the added atoms", "rise_Å": 2.13, "Bader_charge_e": [1.8, 2.14], "change_of_Löwdin_charge_e": 0.41, "back_bonds_an_atom": {"before": 3.0, "kept": 0.0, "broken": 1.0, "lost_in_the_exchange": 2.0}}, {"atoms": "1 Ga, bonded to 3 F of the added atoms", "rise_Å": 0.07, "Bader_charge_e": [1.69, 1.93], "change_of_Löwdin_charge_e": 0.21, "back_bonds_an_atom": {"before": 4.0, "kept": 2.0, "lost_in_the_exchange": 2.0}, "kept_back_bonds": {"to": "N", "length_Å": [1.939, 1.95], "ICOHP_eV": [-5.72, -5.78], "ICOBI": [0.677, 0.678]}}, {"atoms": "1 lifted Ga, bonded to 3 F of the added atoms", "rise_Å": 2.55, "Bader_charge_e": [1.8, 2.17], "change_of_Löwdin_charge_e": 0.41, "back_bonds_an_atom": {"before": 3.0, "kept": 0.0, "broken": 1.0, "lost_in_the_exchange": 2.0}}], "broken_back_bonds_in_the_cell": 2}, "levels_eV": {"about": "The edges are the highest filled and lowest empty levels on the mesh, from the vacuum over the top face. The whole slab's are often states of its untreated back, so the upper half's take only levels with a third or more of their weight above about the starting slab's middle, and can jump by 1 eV or more as a level crosses that share. They are a thin slab's, which may be surface states, and aren't the bulk's ionisation energy or electron affinity.", "edges": {"r²SCAN+rVV10": {"before": {"whole_slab": [-8.07, -5.13], "upper_half": [-8.07, -5.13]}, "after": {"whole_slab": [-8.85, -5.89], "upper_half": [-8.85, -5.89]}}, "HSE06": {"before": {"whole_slab": [-8.68, -4.83], "upper_half": [-8.68, -4.83]}, "after": {"whole_slab": [-9.49, -5.62], "upper_half": [-9.49, -5.62]}}}, "rise_of_the_vacuum_level_over_the_held_atoms'_potential": {"r²SCAN+rVV10": 0.77, "RPBE": 0.76, "rev-vdW-DF2": 0.76, "HSE06": 0.8}}, "other_structures": {"others_that_r²SCAN+rVV10_relaxed_to_within_0.01_to_0.2_eV_a_cell": 4, "some_with_other_sites_or_bonds (which needn't be the next lowest)": [{"r²SCAN+rVV10_energy_above_this_one_eV_a_cell": 0.01, "added_atoms": "5 F bonded to 2 Ga; 2 F bonded to 2 Ga, with at least one of those over 0.6 Å above it; 1 F bonded to 1 Ga; 1 F bonded to 3 Ga, with at least one of those over 0.6 Å above it. Broken bonds of the surface's own: 1."}]}, "structure": {"about": "Relaxed in r²SCAN+rVV10, in Cartesian Å, and without its 60 deepest atoms.", "cell": [[10.845, 0.0, 0.0], [-4.937, 9.095, 0.0], [0.0, 0.0, 32.0]], "added": ["F 7.16 4.87 16.92", "F 10.51 0.45 15.48", "F 6.03 3.44 14.36", "F 4.16 5.64 14.21", "F -2.34 4.41 13.87", "F 8.44 1.08 13.79", "F -0.62 4.71 12.27", "F 7.36 2.99 12.19", "F -0.84 1.59 11.58"], "others": ["F 8.54 2.88 15.87", "Ga 7.28 4.34 15.29", "Ga 9.64 1.84 14.87", "F 6.65 6.02 14.52", "F -1.72 7.21 14.42", "F 1.02 8.36 14.33", "F 2.96 3.29 14.26", "F 0.01 2.74 13.96", "H 1.51 0.46 13.73", "H 4.36 1.99 13.69", "H 4.63 8.13 13.68", "H 1.82 6.60 13.66", "Ga 3.06 4.55 12.99", "Ga 5.63 6.02 12.97", "Ga -2.31 7.53 12.80", "Ga 0.48 9.03 12.79", "N 1.71 0.19 12.76", "N 4.53 1.62 12.74", "N 2.02 6.20 12.73", "N 4.82 7.80 12.73", "H 1.11 3.19 12.37", "H 7.61 0.76 12.32", "Ga 8.36 4.58 11.93", "Ga 2.78 1.55 11.90", "N 7.41 6.23 11.89", "Ga 3.12 7.56 11.87", "Ga -4.88 9.00 11.85", "N 4.70 4.70 11.85", "Ga 5.50 2.99 11.83", "N -0.63 7.75 11.81", "N 1.96 3.28 11.80", "N 7.05 0.10 11.75", "Ga 0.42 6.17 11.74", "N -2.16 4.01 10.05", "N 3.08 0.96 10.04", "Ga 7.14 6.79 10.04", "Ga 4.36 5.28 10.03", "N 3.44 7.00 10.03", "N -4.62 8.52 10.02", "Ga 1.56 3.81 10.01", "Ga -0.92 8.35 10.00", "N 5.86 2.46 9.99", "Ga 6.80 0.77 9.98", "N 0.65 5.52 9.96", "Ga -1.26 2.33 9.87", "Ga 6.97 3.79 9.11", "Ga 4.52 8.32 9.11", "Ga 1.40 0.75 9.10", "Ga -1.07 5.32 9.10", "Ga 4.16 2.27 9.09", "N -2.02 7.02 9.08", "N 6.05 5.50 9.08", "N 8.52 0.95 9.08", "N 0.47 2.48 9.07", "Ga 1.75 6.84 9.07", "N 3.26 3.99 9.07", "N 0.78 8.53 9.06"]}, "run_times": ["r²SCAN+rVV10 relaxation of the starting surface in our DFT code, with other functionals' single points (120 atoms): 1,355 s on 16 vCPUs (Intel Xeon).", "r²SCAN+rVV10 relaxations of a gas in our DFT code, with other functionals' single points, 5 runs (2 to 4 atoms): 56 to 1,851 s each on 8 vCPUs (AMD EPYC, Intel Xeon).", "relaxations with the treatment undone, on the learned potential PET-MAD-S (1.6): 104 s on 16 vCPUs (AMD EPYC 9755).", "HSE06 single points in our DFT code, from r²SCAN+rVV10's states, 2 runs (120 to 126 atoms): 38 to 71 s each on one H100.", "basin hopping on the learned potentials PET-MAD-XS and PET-MAD-S (1.6), 3 runs (126 atoms): 2,187 to 2,451 s each on 16 vCPUs (AMD EPYC, Intel Xeon).", "random changes to structures, with no calculation: 10 s on 4 vCPUs (AMD EPYC).", "relaxations with a learned potential, and not DFT, 3 runs (126 atoms): 2 to 13 s each on one shared H100.", "r²SCAN+rVV10 relaxations of a coverage's candidates in our DFT code, with other functionals' single points, 2 runs (126 atoms): 944 to 3,723 s each on 16 vCPUs (AMD EPYC 9755, Intel Xeon 6975P-C).", "r²SCAN+rVV10 relaxations of the surfaces that products leave behind, in our DFT code, with other functionals' single points (122 atoms): 781 s on 16 vCPUs (AMD EPYC 9755)."]}